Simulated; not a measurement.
{"formula": "SiO2", "space_group": "P3_221", "property": "point defect", "of": {"defect": "H on O's site"}, "method": {"name": "r²SCAN supercell at one k-point, searched from several starting structures in PBEsol, corrected for its size, and set against HSE06's band edges, with the energies of the states that are stable or nearly so from a larger supercell of 162 atoms", "program": "VASP 6.6.1, with our DFT code for the band edges and the permittivity, and pydefect 0.10.1 for the correction", "known_error": "This sort of defect wasn't checked systematically, but donors' levels deeper than 0.1 eV were 0.4 eV from measured ones on average, and anion vacancies' 0.6 eV; formation energies were 0.5 eV off for Schottky and Frenkel pairs, nearly all in halides, and a like calculation of neutral oxygen vacancies was 0.8 eV off; those tests had no larger supercell."}, "notes": ["Charges from +1 to −1 were calculated, in a supercell of 72 atoms whose images lie 9.8 Å apart. There, at one mean-value k-point, away from Γ, VASP relaxed twelve defect structures with PBEsol, and then, with r²SCAN, the best at each charge that the defect held. A relaxation stops, often at its first step in the second functional, once it is predicted to gain under 4 meV more in the first or 8 meV in the second, and that gain is counted. One that runs out of steps may have up to 50 meV left. The size correction (after Kumagai and Oba) uses a static permittivity of 4.4 to 4.6 by axis.", "The remaining notes are on the crystal's structure and ground state.", "The gap in r²SCAN is typically 20 to 30% too narrow, by our tests."], "caution": "Some of these results are doubtful; see the notes after them.", "structure": {"cell": {"a": 4.923, "c": 5.418}, "sites": [["Si", "3a", 0.4693, 0, "2/3"], ["O", "6c", 0.1448, 0.7315, 0.5483]], "relaxed_in": "r²SCAN", "starting_structure": "a measured one from the Crystallography Open Database"}, "values": {"host_band_gap_eV": 7.78, "stable_charges": [1, 0, -1], "transition_levels": [{"charges": "+1/0", "above_valence_band_eV": 4.98, "below_conduction_band_eV": 2.8}, {"charges": "0/-1", "above_valence_band_eV": 5.28, "below_conduction_band_eV": 2.5}], "formation_energy_with_fermi_level_at_valence_band_top_eV": {"+1": -1.62, "0": 3.36, "-1": 8.64}, "formation_energy_with_fermi_level_in_mid_gap_eV": 2.27, "growth_for_these_energies": {"favours_the_defect": "most", "chemical_potentials_from_elements_at_0_K_eV": {"H": -0.71, "O": -4.53}, "in_equilibrium_with": ["H₂ gas at 1000 K and 1 bar", "elemental Si"]}, "unpaired_electrons": {"+1": 0, "0": 1, "-1": 0}, "capture_of_a_carrier": {"charge_before": 0, "captures": "hole", "zero_phonon_line_eV": 4.98, "relaxation_energy_eV": 1.46, "mean_phonon_energy_meV": 84, "huang_rhys_factor": null, "classical_barrier_to_nonradiative_capture_eV": 2.13, "emission_peak_if_radiative_eV": 3.52, "emission_width_at_300_K_eV": 0.85}}, "ground_state": {"method": "r²SCAN", "program": "our DFT code", "energy_above_hull_meV_per_atom": 0, "magnetic_order": "none"}, "notes_on_the_results": {"notes": ["Aligned by the mean electrostatic potential, HSE06's valence-band top lies 0.88 eV below r²SCAN's, and its conduction-band bottom 0.30 eV above r²SCAN's, whose gap is 6.60 eV with the supercell's settings. Unless it is said below, a deep level stays put while those edges move, so its depth changes by that edge's shift.", "With r²SCAN, VASP also relaxed the states that are stable or nearly so in a larger supercell, of 162 atoms whose images lie 13.8 Å apart, and corrected them likewise. That changed their energies by −0.01 eV at +1, −0.03 eV at 0 and −0.06 eV at −1. The results include those changes, while the structures, the relaxation that follows a capture and any other state's energy are the first cell's. Counting from the valence-band top, the first cell alone gave (+1/0) at 5.00 eV; (0/−1) at 5.31 eV.", "At a charge of +1, it has 2 Si at 1.63 to 1.68 Å, where O had 2 Si at 1.61 Å. At a charge of 0, with one unpaired electron and 66% of the atoms' spin on two Si, it has 2 Si at 1.67 to 1.74 Å, where O had 2 Si at 1.61 Å. At a charge of −1, it has 1 Si at 1.53 Å, where O had 2 Si at 1.61 Å (of which 1 Si is now 2.66 Å away), and lies 1.4 Å off the site.", "At a charge of 0 the defect can capture a hole from the valence-band top, which frees 4.98 eV. The atoms then move, by 4.1 amu^½ Å in mass-weighted distance, and give 1.46 eV to phonons, so the emission peaks at 3.52 eV. Of that relaxation, 0.39 eV is the correction for the cell's size, mostly for the ions' polarisation beyond it. The motion and its forces are only those within the cell. By the forces that set off that motion, the phonons' mean energy is 84 meV, and so the Huang–Rhys factor is 17. That makes the band 0.82 eV wide at half its height in the cold, and 0.85 eV at 300 K. The two states' parabolas cross 2.1 eV up, which is the classical barrier to capture without light. Any error in HSE06's gap passes into these energies. Stiff modes rule the phonons' mean energy, and far softer ones the atoms' motion, so that Huang–Rhys factor can't be trusted. The hole is taken from its band's edge, though by this method it first traps itself in this crystal, by 0.68 eV, which would lower the zero-phonon line by as much. In our tests in GaN, this method's emission peaks were 0.15 to 0.9 eV too low.", "H₂ and O₂ are taken as no richer than at 1000 K and 1 bar, and all else is at 0 K. Steam and hydrogen's other gaseous compounds are counted only as solids at 0 K, so in a crystal that hydrogen reduces easily the true formation energy is higher. With the Fermi level less than 1.62 eV above the valence-band top its energy is below zero, so it would form until it had pushed the Fermi level back.", "Only the nearest neighbours are listed, so longer bonds may be left out. HSE06 often makes so wide a gap too narrow, by a few tenths of an eV or, in the widest, by over 2 eV, so levels may lie further from one edge or both than is given, and one just inside the true gap may be missed. The edges' error also passes into the formation energies of charged states, and of those with a shallow or localised carrier.", "The functionals r²SCAN and HSE06 agree that this defect can turn positive (a donor level) or negative (an acceptor level), and that it is stable at a charge of +1, 0 and −1. A level counts here however deep it is, and needn't dope the crystal. Of the levels that can be compared, (0/−1) differs most: r²SCAN and HSE06 put it 68% and 66% of the way up their gaps, and differ by 2% of the gap. These results aren't independent: the hybrid starts from r²SCAN's structures and spins and tries no other charge, and r²SCAN takes HSE06's band edges. The defect wasn't calculated in DD-RSH-CAM."]}, "run_times": {"this_property": ["Our DFT code, r²SCAN single point (9 atoms, 5×5×5 k-mesh): 3 s on 4 vCPUs (AMD EPYC).", "Our DFT code, HSE06 single point with band energies (9 atoms, 4×4×4 k-mesh, bands at 3 k-points): 11 s on 16 vCPUs (AMD EPYC).", "Our DFT code, r²SCAN single point with band energies (9 atoms, 180 k-points, bands at 4 k-points): 4 s on 4 vCPUs (AMD EPYC).", "Our DFT code, r²SCAN DFPT Γ-point phonons, permittivity and Born charges with their ground state (9 atoms, 5×5×5 k-mesh, further k-points of its own for the field's response): 11 s on 16 vCPUs (AMD EPYC).", "pydefect, finite-size charge corrections, 15 runs: 2 to 3 s each on 4 vCPUs, summing to 43 s.", "Its runs, timed or not, include those on the perfect crystal, and any on an element, but not those behind its hull of competing phases."]}}